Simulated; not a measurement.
{"formula": "InHCl", "space_group": "I4/mmm", "property": "refractive index and optical absorption", "method": {"name": "r²SCAN+rVV10 by independent particles, moved to HSE06's gap, without excitons, local fields, phonons or spin–orbit coupling", "program": "dft", "known_error": "In our tests on 54 crystals with direct gaps over 1.2 eV, it missed the refractive index measured below the gap by 3% on average, while Abbe numbers were about a quarter too high, and absorption near the edge was often only half the measured."}, "notes": ["Local fields would lower the index and the absorption most for light polarised perpendicular to its layers. In our tests on four layered semiconductors, that index less the one within the layers was 0.2 to 0.6 too high, so a large birefringence may be half the real one, and a small one many times too small or of the wrong sign.", "The onsets share the error of HSE06's gap. In our tests on 31 oxides and halides of Zn, Cd, Ga, In, Ge, Sn or Sb, HSE06's gap was nearly always narrower than the measured one, by 0.55 eV on average.", "Coordinates of k are in the reciprocal axes of the conventional cell.", "The remaining notes are on the crystal's structure and ground state.", "The gap in r²SCAN+rVV10 is typically 20 to 30% too narrow, by our tests."], "structure": {"cell": {"a": 4.221, "c": 16.441}, "sites": [["In", "4e", 0, 0, 0.139], ["H", "4e", 0, 0, 0.4773], ["Cl", "4e", 0, 0, 0.3099]], "relaxed_in": "r²SCAN+rVV10", "starting_structure": "a calculated one from the Alexandria database"}, "values": {"refractive_index_at_long_wavelengths": 2.07, "electronic_permittivity": 4.3, "refractive_index_at_589_nm": 2.2, "refractive_index_at_589_nm_by_polarisation": {"across c": 2.21, "along c": 2.16}, "birefringence_at_long_wavelengths": 0.026, "birefringence_at_589_nm": 0.046, "abbe_number": 12, "onset_of_direct_absorption_at_1_per_μm_eV": 3.53, "onset_above_band_gap_eV": 0.06, "onset_of_direct_absorption_at_10_per_μm_eV": 3.57, "direct_absorption_at_589_nm_per_μm": 0, "efficiency_of_an_ideal_solar_cell_0.5_μm_thick_by_direct_absorption_percent": 1.1}, "ground_state": {"method": "r²SCAN+rVV10", "program": "dft", "energy_above_hull_meV_per_atom": 36, "magnetic_order": "none"}, "notes_on_the_results": {"notes": ["Every transition is moved up by 0.43 eV, which makes the least direct gap 3.53 eV, as in HSE06. The band gap in HSE06 is 3.47 eV, and without phonons nothing is absorbed between the two.", "The transition across r²SCAN+rVV10's least direct gap, at a point near k = (0.45, 0, 0.5), is allowed: its Kane energy 2|p|²/m is 1.40 eV, as a mean over polarisations (2.0 across c and 0.15 along c).", "The polarisations' onsets lie close together: their spread, from where one reaches 1 per μm to where all do, is 0.02 eV.", "Up to 11 eV, the mean ε₂, smoothed by 0.1 eV, has peaks of 6.4 at 4.3 eV, 5.1 at 4.9 eV and 9.1 at 6.0 eV.", "The remaining notes are on the crystal's structure and ground state.", "The crystal's relaxation began in space group P-1 with 6 atoms in the primitive cell, and ended within 0.03 Å of the higher symmetry of space group I4/mmm."]}, "run_times": {"this_property": ["HSE06 single point with band energies (6 atoms, 50 k-points, bands at 10 k-points): 7 s on 16 vCPUs (Intel Xeon).", "r²SCAN+rVV10 single point with independent-particle optics (6 atoms, 120 k-points, 60-point k-mesh for the optics, 49 bands, k·p interpolation between the k-points): 31 s on 4 vCPUs (AMD EPYC).", "r²SCAN+rVV10 single point with independent-particle optics (6 atoms, 120 k-points, 1 k-point for the optics, 13 empty bands): 20 s on 4 vCPUs (Intel Xeon).", "Together these used 5.3 vCPU-minutes."]}}